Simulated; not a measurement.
{"formula": "Cs2MgGe3Se8", "space_group": "P2_12_12_1", "property": "relaxed structure and ground state", "method": {"name": "MS2", "program": "VASP 6.6.1", "in_general": "The crystal is relaxed with density functional theory in VASP, a plane-wave PAW code, using MS2, a meta-GGA functional, with spin. DFT starts from a learned potential's guess (PET-MAD or PET-OMat) where that lies near the starting structure, and from the starting structure too where the guess goes far. A few collinear magnetic orders are tried wherever a moment survives, and the relaxation keeps the starting symmetry unless such an order lowers it. All this is at 0 K, for perfectly ordered crystals, without zero-point energy, spin–orbit coupling, a Hubbard U or long-range dispersion forces. VASP gives the energies, forces and stresses, and our own optimiser moves the atoms and the cell, with the stress corrected for the finite cutoff. In our tests, runs on one structure settled in states up to 0.17 eV per atom apart, and volumes were up to 8% too small."}, "values": {"volume_Å3_per_atom": 32.96, "density_g_per_cm3": 4.1, "formation_energy_eV_per_atom": -0.796, "band_gap_eV": 2.11, "least_direct_gap_eV": 2.11, "magnetic_order": "none"}, "structure": {"cell": {"a": 7.744, "b": 13.325, "c": 17.888}, "sites": [["Cs", "4a", 0.2233, 0.2016, 0.3495], ["Cs", "4a", 0.2433, 0.1286, 0.9449], ["Mg", "4a", 0.0179, -0.0018, 0.6514], ["Ge", "4a", 0.0175, 0.5283, 0.3461], ["Ge", "4a", 0.2317, 0.5495, 0.6793], ["Ge", "4a", 0.2413, 0.5504, 0.0178], ["Se", "4a", 0.001, 0.4141, 0.4508], ["Se", "4a", 0.002, 0.921, 0.2623], ["Se", "4a", 0.0063, 0.1186, 0.7636], ["Se", "4a", 0.0135, 0.109, 0.5326], ["Se", "4a", 0.2121, 0.3787, 0.6387], ["Se", "4a", 0.2287, 0.128, 0.1515], ["Se", "4a", 0.2361, 0.3789, 0.0568], ["Se", "4a", 0.236, 0.3742, 0.8444]], "relaxed_in": "MS2", "starting_structure": "a measured one from the Crystallography Open Database", "before_relaxation": {"space_group": "P2_12_12_1", "cell": {"a": 7.663, "b": 12.724, "c": 17.772}, "sites": [["Cs", "4a", 0.2306, 0.1874, 0.3483], ["Cs", "4a", 0.2442, 0.1261, 0.9462], ["Mg", "4a", 0.0193, 0.001, 0.6524], ["Ge", "4a", 0.0168, 0.5255, 0.3467], ["Ge", "4a", 0.235, 0.5501, 0.6776], ["Ge", "4a", 0.2399, 0.56, 0.017], ["Se", "4a", 0, 0.4027, 0.4497], ["Se", "4a", 0.0038, 0.9127, 0.2622], ["Se", "4a", 0.0089, 0.1212, 0.7677], ["Se", "4a", 0.0154, 0.1207, 0.5353], ["Se", "4a", 0.221, 0.3694, 0.6402], ["Se", "4a", 0.2285, 0.1313, 0.1501], ["Se", "4a", 0.2341, 0.3796, 0.053], ["Se", "4a", 0.2365, 0.3719, 0.8435]]}}, "measured": ["Measured at an unlisted temperature: a = 7.663 Å, b = 12.724 Å and c = 17.772 Å (Morris et al., Chemistry of Materials, 2013; COD 4001805). The relaxed volume is 6.5% larger. In the measured cell, the relaxed fractional coordinates put every atom within 0.19 Å of its measured place. One Cs atom's nearest Cs in the measured crystal lies at 4.36 Å, and in the relaxed one those two lie 4.73 Å apart. Either the calculation or the measurement may be at fault, since published coordinates are often much less sure than the cell."], "notes_on_the_results": {"notes": ["Relaxed Cs₂MgGe₃Se₈: space group P2_12_12_1, 56 atoms in the primitive cell, 32.96 Å³ per atom, 4.10 g/cm³", "Neighbours: Cs1 has 10 Se at 3.67 to 4.45 Å [1 more Se at 4.99 Å]. Cs2 has 9 Se at 3.70 to 4.00 Å. Mg has 4 Se (2 at 2.57, 1 at 2.58 and 1 at 2.59 Å) [MgSe₄ tetrahedron, angles 99 to 116°]. Ge1, Ge2 and Ge3 have 4 Se at 2.30 to 2.42 Å [GeSe₄ tetrahedron, angles 96 to 118°]. Se1 has 2 Ge at 2.37 and 2.42 Å (103° apart) and 3 Cs (1 at 3.78, 1 at 3.90 and 1 at 4.45 Å). Se2 and Se7 have 2 Ge at 2.37 to 2.41 Å (83 to 102° apart) and 3 Cs at 3.82 to 4.40 Å. Se3 and Se6 have 1 Ge at 2.30 to 2.32 Å, 1 Mg at 2.57 to 2.58 Å and 2 Cs at 3.67 to 3.83 Å. Se4 has 1 Ge at 2.31 Å, 1 Mg at 2.59 Å and 3 Cs (1 at 3.86, 1 at 3.98 and 1 at 4.00 Å). Se5 has 2 Ge at 2.39 Å (84° apart) and 2 Cs at 3.94 and 4.11 Å. Se8 has 1 Ge at 2.31 Å, 1 Mg at 2.57 Å and 1 Cs at 3.73 Å. The shortest Ge–Ge distance is 3.19 Å and Mg–Ge 3.66 Å.", "Formation energy: −0.796 eV per atom, from bcc Cs (space group Im-3m), hcp Mg (space group P6_3/mmc), Ge (space group Fd-3m) and trigonal Se (space group P3_121).", "Magnetism: no moments survive from a start with parallel spins.", "Band gap (MS2): 2.11 eV, direct, at Γ."]}, "run_times": {"this_calculation": ["The learned potential PET-MAD, first guess at the structure, which DFT may not use (56 atoms): 18 s on 4 vCPUs (AMD EPYC).", "VASP, MS2 single point, 2 runs (56 atoms): 25 min (4 k-points, spin-polarised, light settings) and 55 min (12 k-points) on 16 vCPUs (AMD EPYC).", "The learned potential PET-OMat, finite-difference Hessian to precondition DFT's relaxation (56 atoms): 14 s on 4 vCPUs (Intel Xeon).", "VASP, MS2 relaxation (56 atoms, 4 k-points, 5 steps): 45 min on 32 vCPUs (Intel Xeon).", "VASP, MS2 single point with band energies (56 atoms, 6 k-points, bands at 40 k-points): 67 min on 32 vCPUs (AMD EPYC).", "Together these used 81 vCPU-hours."]}}